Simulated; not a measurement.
{"formula": "Ta3VMn2", "space_group": "P4/mmm", "property": "magnetocrystalline anisotropy and orbital moments", "method": {"name": "r²SCAN with spin–orbit coupling, in the projected form, by second variation, summed by tetrahedra", "program": "dft", "known_error": "On 20 ferromagnetic metals in our tests, given their measured structures and orders, it had the measured easy direction for 16 and the anisotropy constant within a factor of two for 10, but another order can reverse its sign. r²SCAN has no unique form for spins that can tilt. On 60 random magnets with small cells, in the DFT code but with smearing, older PAW data and coarser k-meshes, the spin–orbit part in its multicollinear form, which we trust less, differed from the projected form's by a median of 21%, and had the other sign for 6. In the projected form, second variation came within 10% of self-consistent runs for 56 of the 58 of those that had both."}, "notes": ["In the calculated order, spins are opposed in all of the V–V pairs at 3.06 Å and in none at 4.33 Å. The real crystal's pattern can be another.", "With so heavy an element, second variation can be a third off a self-consistent result.", "The anisotropy is for 0 K, and includes the dipolar energy. We haven't tested the orbital moments against measurements."], "caution": "The crystal's structure or ground state is in some doubt; see the notes after the results.", "values": {"anisotropy_constant_MJ_per_m3": 0.13, "anisotropy_energy_meV_per_magnetic_atom": 0.072, "easy_axis": "c", "direction_is_clear_of_the_k_point_error": true, "orbital_moments_μB": {"spins along c": {"V": -0.066, "Mn": -0.006}, "spins along [110]": {"V": -0.057, "Mn": -0.004}}}, "structure": {"cell": {"a": 3.064, "c": 9.363}, "sites": [["Ta", "1a", 0, 0, 0], ["Ta", "2g", 0, 0, 0.3238], ["V", "1d", 0.5, 0.5, 0.5], ["Mn", "2h", 0.5, 0.5, 0.1617]], "relaxed_in": "r²SCAN", "starting_structure": "a calculated one from the Alexandria database"}, "ground_state": {"method": "r²SCAN", "program": "dft", "energy_above_hull_meV_per_atom": 52, "magnetic_order": "antiferromagnetic", "kind_of_order_is_decided_in_this_method": false}, "notes_on_the_results": {"notes": ["Spin–orbit coupling is added to the collinear state by second variation. In r²SCAN the spin moments within atomic spheres are V ±0.65 μB.", "The easy axis is c. Spins at right angles to it, along [110], cost 0.072 meV per magnetic atom more, so K = 0.131 MJ/m³, to within about 0.055 from the k-points and how they are summed.", "In meV per magnetic atom, the energy along [110] less that along c is made of +0.087 from spin–orbit coupling in second variation with smearing, −0.017 from removing the smearing and +0.002 from the dipolar fields between the atoms (without a sample's shape). Half the change in each element's spin–orbit energy is Ta +0.072, V +0.030, Mn −0.007. That splits what two elements cause together equally between them, and would add up to the first part if second order were exact.", "Orbital moments are means over a site's atoms, projected on orthogonalised (Löwdin) atomic orbitals, in second variation, and positive where parallel to the atom's spin.", "The dipolar part is summed over the spin density of the run without spin–orbit coupling. It leaves out each atom's field on itself, taking an atom to be all the points that lie nearest to it.", "In its projected form, r²SCAN sees the spin density only along the direction that is being tested, so a tilt of the spins away from that direction has no exchange field.", "The finest k-mesh has 1,944 points. The directions' energies are summed on it by tetrahedra, which have no smearing but converge more slowly with the k-mesh. The density, the spin and orbital moments and the elements' shares have a Gaussian smearing of 0.1 eV. The PAW data and the cutoff, of 528 eV, are the defaults of the DFT code.", "The remaining notes are on the crystal's structure and ground state.", "Only some starts reach its moments, and DFT often gives such a metal moments that the real one lacks, so this one's may not be real."]}, "run_times": {"this_property": ["r²SCAN single point (12 atoms, 243 k-points, spin-polarised): 83 s on 4 vCPUs (Intel Xeon).", "NumPy and SciPy, dipolar sum over the spin density: 14 s on 4 vCPUs (Intel Xeon).", "r²SCAN single point with force-theorem magnetic anisotropy, continued from the converged state (12 atoms, 243 k-points, 1,944-point k-mesh for the non-self-consistent bands, spin-polarised): 13 min on 4 vCPUs (Intel Xeon).", "Together these used 58 vCPU-minutes."]}}